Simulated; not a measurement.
{"step": "CHC* → CH* + C*", "face": "CoAl(110)", "about": "Part of a network of reactions for the thermal atomic layer deposition of CoAl on itself. The slab was cut from the crystal at rev-vdW-DF2's lattice (a = 2.839 Å), and is 6.2 Å thick, with its lowest 50% of atoms held and Al and Co outermost. It's the face that NiAl and RhAl have lowest in rev-vdW-DF2, and its surface energy is 5% above that of CoAl's own lowest, (210), at the middle of the film's range of chemical potentials. In rev-vdW-DF2's tests of this slab with Cl, CO and an adatom, a finer k-mesh than the energies' moved an energy of adsorption by up to 0.02 eV (0.8%), a wider cell (where the site was the same) by 0.006 eV (0.3%), and more held layers by 0.04 eV (1.9%), where the percentages are of those energies' mean size. The clean slab has no moment in rev-vdW-DF2, but r²SCAN+rVV10 has a magnetic state that is 41 meV an atom lower, which isn't used.", "method": "Plane-wave PAW DFT in our DFT code. rev-vdW-DF2 made the structures and vibrations, from starts that learned potentials proposed, and r²SCAN+rVV10, optB88-vdW and RPBE are single points on those structures. optB88-vdW is close kin to rev-vdW-DF2, so their agreement shows little, and RPBE has no dispersion, so it binds large fragments too weakly. A star marks what is adsorbed. Each fragment is alone in its cell on a clean face, where a film that grows is crowded and rough. Energies are electronic, with no zero-point energy unless they say so. The slab is Al32Co32, with its lowest 32 atoms held, in a cell of 0.91 nm² by 22.5 Å, with a dipole correction. Its k-mesh is 2×2 shifted for structures and 3×3 shifted for energies, which are extrapolated from a Gaussian smearing of 0.2 eV. Each energy had a search for lower electronic states. rev-vdW-DF2's also tested for a magnet, and the other methods have spin only where it found one. Wavenumbers are with the slab held still, so by the reduced mass the stretch of a bond to one of its atoms is too low, by up to about half where that atom is much the lighter. Reactants and products are each at their lowest found, and apart, from runs that aren't among those timed here. Atoms count as bonded within 1.22 times the sum of their covalent radii plus 0.1 Å, and hollows of different stacking aren't told apart.", "search": "The learned potential PET-MAD began 18 scans and 40 guesses with the bonds half made, and refined the lowest, which it also tried at 24 other places. Another learned potential climbed from 32 copies of the lowest tops. DFT tried 2 of the lowest paths, and a lower one may exist. Moves between sites and conformers are taken to be faster than the step. One calculator jumped between all these structures, which is the likely cause of any warning on its trajectory's energy.", "known_errors": ["Against 15 barriers of small molecules on Ru, Rh, Ir and NiAl, derived from measurements (three are those of functionals that match molecular beams, one of them RPBE), the mean absolute error was 0.41 eV (46% of the mean size) in rev-vdW-DF2, 0.50 (55%) in r²SCAN+rVV10, 0.35 (39%) in optB88-vdW and 0.16 (18%) in RPBE. On average rev-vdW-DF2 put the 7 from the gas 0.56 eV (77%) too low, the 5 splittings on the surface 0.29 eV (31%) too low and the 3 recombinations 0.28 eV (22%) too high. In rev-vdW-DF2, 29 differences between them of over 0.2 eV (0.87 on average) were 58% off, and 86% had the right sign. So rev-vdW-DF2 missed our pass mark (0.2 eV and 25%, with differences under 50% off and 85% right in sign). RPBE met it. Trends between faces are barely tested. No measured case had a halogen, a precursor or a large ligand, or was on Mo or a silicide.", "A random 162 steps were searched again on PET-MAD alone, about three times as hard and from another seed. In rev-vdW-DF2 its top was over 0.1 eV lower (about 14% of a typical barrier) in 24, and that much higher in 11. Only 10 of the lower ones were converged saddles that lead to the products, and those were at most 0.5 eV lower.", "As a test of the program alone, VASP made r²SCAN+rVV10 single points on the same structures for 1099 steps of smaller fragments without spin. Its barriers differed from our DFT code's by a mean 0.004 eV (0.6% of their mean size), and by at most 0.03."], "outcome": "The top is a saddle that was converged on DFT's forces, with a negative curvature along its mode. DFT relaxations from its two sides gave the structures before and after it. Those could stop at 0.05 eV/Å, so either may be a shelf and no true minimum.", "top_above_the_reactants_eV": {"rev-vdW-DF2": 1.55, "r²SCAN+rVV10": 1.52, "optB88-vdW": 1.55, "RPBE": 1.7, "range": "0.18 eV, 11% of their mean size (0.03 eV without RPBE)"}, "reaction_energy_eV": {"rev-vdW-DF2": -0.08, "r²SCAN+rVV10": -0.19, "optB88-vdW": -0.01, "RPBE": 0.04, "range": "0.23 eV, of values near zero (0.18 eV without RPBE)", "signs": "differ, but only by RPBE's"}, "rates": {"about": "By transition-state theory, at kT/h over the highest in free energy of the top and the two sides, with no tunnelling, diffusion or count of equivalent paths. Where two fragments meet, a constant is per site, and is to be multiplied by both coverages. The adsorbate's atoms vibrate harmonically on a rigid slab, with imaginary modes and those under 50 cm⁻¹ raised to that, which understates the entropy of what is loosely bound.", "°C": [200, 300, 400], "forward": {"rev-vdW-DF2_zero_point_change_to_the_top_eV": -0.05, "rev-vdW-DF2_prefactor_over_the_top_at_300_°C_per_s": "4.7e+12", "log10_rate_constant_per_s": {"rev-vdW-DF2": [-3.3, -0.5, 1.5], "r²SCAN+rVV10": [-3.0, -0.2, 1.7], "optB88-vdW": [-3.4, -0.5, 1.4], "RPBE": [-4.9, -1.8, 0.3], "range": [1.9, 1.6, 1.4], "range_without_RPBE": [0.4, 0.3, 0.3]}}, "backward": {"rev-vdW-DF2_zero_point_change_to_the_top_eV": -0.02, "rev-vdW-DF2_prefactor_over_the_top_at_300_°C_per_s": "5.8e+12", "log10_rate_constant_per_s": {"rev-vdW-DF2": [-4.4, -1.3, 0.8], "r²SCAN+rVV10": [-5.3, -2.1, 0.1], "optB88-vdW": [-3.7, -0.8, 1.2], "RPBE": [-4.7, -1.6, 0.5], "range": [1.6, 1.3, 1.1], "range_without_RPBE": [1.6, 1.3, 1.1]}}}, "in_rev-vdW-DF2": {"apart": {"CHC*": "C to 1 Al and 2 Co (×2)", "CH*": "C to 2 Al and 2 Co", "C*": "C to 3 Al and 2 Co"}, "along_the_path": {"before": {"eV_against_the_top_on_the_structures_mesh": -1.53, "parting_C1–C2_Å": 1.32, "bonded": "C to 1 Al and 2 Co; C to 1 Al and 1 Co"}, "top": {"eV_against_the_top_on_the_structures_mesh": 0.0, "parting_C1–C2_Å": 2.0, "bonded": "C to 3 Al and 2 Co; C to 2 Al and 1 Co"}, "after": {"eV_against_the_top_on_the_structures_mesh": -0.56, "parting_C1–C2_Å": 2.8, "bonded": "C to 3 Al and 2 Co; C to 2 Al and 2 Co"}}, "at_the_top": {"bonds_to_the_slab_Å": {"C1–Co(s)": [1.76, 1.78], "C1–Al(s)": [2.09, 2.14, 2.44], "C2–Al(s)": [1.96, 2.03], "C2–Co(s)": [2.03]}, "own_bonds_Å": {"C2–H3": 1.1}, "bader_charge_e": -2.47, "bader_charges_e": {"C1": -1.28, "C2": -1.26, "H3": 0.07}, "work_function_eV": {"clean": 5.0, "with_it": 4.84}, "d_band_centre_of_the_bonded_atoms_when_clean_eV": -0.72, "largest_move_of_a_slab_atom_Å": 0.38, "wavenumbers_cm-1": "282i 345 444 471 547 740 795 835 3017", "structure_Å": "C1 0.00 0.00 0.40; C2 -0.50 1.85 0.98; H3 -0.45 1.85 2.07; Al(s) 0.07 -0.14 -2.04; Al(s) -1.88 0.83 0.02; Al(s) 1.68 -1.27 0.01; Co(s) 1.09 1.28 -0.15; Co(s) -0.91 -1.45 -0.09; Al(s) 0.17 3.50 0.01"}}, "run_times": ["a search for a fragment's poses with the learned potential PET-MAD (67 atoms): 91 s on 16 vCPUs (AMD EPYC).", "a search for a step's saddles with the learned potential PET-MAD (67 atoms): 358 s on 16 vCPUs (AMD EPYC).", "rev-vdW-DF2 search for a saddle and its ends in our DFT code, with the learned potential PET-MAD choosing the steps (67 atoms): 449 s on 16 vCPUs (AMD EPYC).", "rev-vdW-DF2 relaxation of a slab in our DFT code (64 atoms): 17 s on 16 vCPUs (AMD EPYC).", "rev-vdW-DF2 single point on a slab in our DFT code, with a search for lower electronic states, 3 runs (64 to 67 atoms): 11 to 356 s each on 16 vCPUs (AMD EPYC).", "r²SCAN+rVV10 single point on a slab in our DFT code, with a search for lower electronic states, 2 runs (64 to 67 atoms): 62 to 114 s each on 16 vCPUs (AMD EPYC).", "optB88-vdW single point on a slab in our DFT code, with a search for lower electronic states, 2 runs (64 to 67 atoms): 23 to 43 s each on 16 vCPUs (AMD EPYC).", "RPBE single point on a slab in our DFT code, with a search for lower electronic states, 2 runs (64 to 67 atoms): 15 to 25 s each on 16 vCPUs (AMD EPYC).", "searches for saddles and their ends with a learned potential, and not DFT (67 atoms): 19 s on one shared H100.", "rev-vdW-DF2 force constants of an adsorbate by finite differences in our DFT code (67 atoms): 228 s on 16 vCPUs (AMD EPYC)."]}